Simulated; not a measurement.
{"formula": "BiB3O6", "space_group": "C2", "property": "relaxed structure and ground state", "method": {"name": "optB86b-vdW", "program": "VASP 6.6.1", "in_general": "The crystal is relaxed with density functional theory in VASP, a plane-wave PAW code, using optB86b-vdW, a nonlocal van der Waals functional, with spin. DFT starts from a learned potential's guess (PET-MAD or PET-OMat) where that lies near the starting structure, and from the starting structure too where the guess goes far. A few collinear magnetic orders are tried wherever a moment survives, and the relaxation keeps the starting symmetry unless such an order lowers it. All this is at 0 K, for perfectly ordered crystals, without zero-point energy, spin–orbit coupling or a Hubbard U. VASP gives the energies, forces and stresses, and our own optimiser moves the atoms and the cell, with the stress corrected for the finite cutoff.", "caveats": ["Spin–orbit coupling, which is left out, may narrow this gap. In our tests on 266 insulators with bismuth, pooled over methods from PBE and r²SCAN to hybrids and G₀W₀, it took 0.45 eV off the gap in the median, and up to 1.7."]}, "values": {"volume_Å3_per_atom": 11.12, "density_g_per_cm3": 5.04, "formation_energy_eV_per_atom": -2.255, "band_gap_eV": 3.74, "least_direct_gap_eV": 4.13, "magnetic_order": "none"}, "structure": {"cell": {"a": 7.25, "b": 4.857, "c": 6.529, "beta": 104.72}, "sites": [["Bi", "2a", 0, 0, 0], ["B", "2b", 0, 0.682, 0.5], ["B", "4c", 0.2486, 0.5358, 0.3052], ["O", "4c", 0.0914, 0.8665, 0.6828], ["O", "4c", 0.1431, 0.5067, 0.4473], ["O", "4c", 0.2098, 0.6914, 0.1233]], "relaxed_in": "optB86b-vdW", "starting_structure": "a measured one from the Crystallography Open Database", "before_relaxation": {"space_group": "C2", "cell": {"a": 7.116, "b": 4.993, "c": 6.508, "beta": 105.62}, "sites": [["Bi", "2a", 0, 0, 0], ["B", "2b", 0, 0.709, 0.5], ["B", "4c", 0.248, 0.556, 0.306], ["O", "4c", 0.092, 0.885, 0.684], ["O", "4c", 0.146, 0.541, 0.451], ["O", "4c", 0.208, 0.706, 0.124]]}}, "measured": ["Measured at an unlisted temperature: a = 7.116 Å, b = 4.993 Å, c = 6.508 Å and β = 105.62° (Acta Crystallographica C 40, 343, 1984; COD 2018871). The relaxed volume is 0.1% smaller. In the measured cell, the relaxed fractional coordinates put every atom within 0.11 Å of its measured place."], "notes_on_the_results": {"notes": ["Relaxed BiB₃O₆: space group C2, 10 atoms in the primitive cell, 11.12 Å³ per atom, 5.04 g/cm³", "Neighbours: Bi has 6 O (2 at 2.14, 2 at 2.42 and 2 at 2.61 Å, the nearest two 91° apart). B1 has 4 O (2 at 1.45 and 2 at 1.50 Å). B2 has 3 O (1 at 1.35, 1 at 1.38 and 1 at 1.41 Å). O1 has 2 B at 1.41 and 1.50 Å (126° apart) and 1 Bi at 2.42 Å. O2 has 2 B at 1.35 and 1.45 Å (132° apart). O3 has 1 B at 1.38 Å and 2 Bi at 2.14 and 2.61 Å.", "Formation energy: −2.255 eV per atom, from rhombohedral Bi (space group R-3m), α-rhombohedral B (space group R-3m) and O₂ molecules.", "Magnetism: no moments survive from a start with parallel spins.", "Band gap (optB86b-vdW): 3.74 eV, indirect, from the zone-boundary point k = (1, 0, −0.5) to the zone-boundary point k = (0, 0, 0.5). The least direct gap is 4.13 eV, at the zone-boundary point k = (0, 0, 0.5). Spin–orbit coupling, which is left out, may narrow this gap. In our tests on 266 insulators with bismuth, pooled over methods from PBE and r²SCAN to hybrids and G₀W₀, it took 0.45 eV off the gap in the median, and up to 1.7. Here k is in the reciprocal axes of the conventional cell."]}, "run_times": {"this_calculation": ["VASP, optB86b-vdW single point, 2 runs (10 atoms): 29 s (48 k-points, spin-polarised, light settings) and 68 s (180 k-points) on 16 vCPUs (AMD EPYC).", "The learned potential PET-OMat, finite-difference Hessian to precondition DFT's relaxation (10 atoms): 14 s on 4 vCPUs (AMD EPYC).", "VASP, optB86b-vdW relaxation (10 atoms, 48 k-points, 4 steps): 82 s on 16 vCPUs (AMD EPYC).", "VASP, optB86b-vdW single point with band energies (10 atoms, 96 k-points, bands at 229 k-points): 1.8 min on 16 vCPUs (AMD EPYC).", "Together these used 78 vCPU-minutes."]}}